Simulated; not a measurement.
{"formula": "La2ScIn", "space_group": "P2_1/m", "property": "relaxed structure and formation energy", "method": {"name": "r²SCAN", "program": "dft", "known_error": "On alloys and other crystals with few anions or none in our tests, it missed measured formation enthalpies by 0.05 eV per atom and volumes by 1.5% on average. Its competing phases and elements may have used any of our builds. Put on one zero, their energies agreed within 0.13 meV per atom in nine of ten, but about one magnetic run in fifty ended in another state."}, "notes": ["The hull is built from a list of measured and predicted phases of these elements, in the same method. Most of those were relaxed by a learned potential and then loosely by DFT, which in a few left the potential's cell as it was.", "In our tests the cohesive energies of 22 transition metals missed by 0.4 eV per atom on average, and a compound carries its elements' errors in proportion.", "The states at the Fermi level are averaged over about 0.1 eV.", "A label such as La1 counts that element's sites, in the structure's order.", "The formation energy is relative to double hcp La, hcp Sc (ferromagnetic in r²SCAN, unlike the real metal; the moments lower that metal by about 40 meV per Sc atom) and tetragonal In.", "Our list of phases has no other structure of this formula, so none was compared."], "caution": "Some of these results are doubtful; see the notes after them.", "structure": {"cell": {"a": 6.92, "b": 5.245, "c": 7.025, "beta": 104.76}, "sites": [["La", "2e", 0.1669, 0.25, 0.4075], ["La", "2e", 0.1757, 0.25, 0.9238], ["Sc", "2e", 0.6041, 0.25, 0.7769], ["In", "2e", 0.6285, 0.25, 0.2868]], "relaxed_in": "r²SCAN", "before_relaxation": {"source": "a calculated one from the Alexandria database", "space_group": "P2_1/m", "cell": {"a": 6.788, "b": 5.251, "c": 6.999, "beta": 103.94}, "sites": [["La", "2e", 0.1608, 0.25, 0.4136], ["La", "2e", 0.1634, 0.25, 0.9202], ["Sc", "2e", 0.6085, 0.25, 0.7781], ["In", "2e", 0.6248, 0.25, 0.2827]]}}, "values": {"formation_energy_eV_per_atom": -0.306, "energy_above_hull_meV_per_atom": 82, "cohesive_energy_eV_per_atom": 3.88, "band_gap_eV": 0.0, "states_at_fermi_level_per_eV_per_atom": 0.77, "unenhanced_sommerfeld_coefficient_mJ_per_K2_per_mol_of_atoms": 1.82, "density_g_per_cm3": 5.89, "volume_Å3_per_atom": 30.82, "magnetic_order": "antiferromagnetic", "kind_of_order_is_decided_in_this_method": true, "net_moment_μB_per_formula_unit": 0.0, "dimensions_of_bonding": 3, "is_polar": false, "nearest_neighbours_Å": {"Sc–In": 3.05, "La–Sc": 3.38, "La–La": 3.41}, "neighbours": {"La1": "6 La at 3.41 to 3.93 Å, 3 Sc (1 at 3.45 and 2 at 3.48 Å) and 4 In (2 at 3.46, 1 at 3.51 and 1 at 3.60 Å)", "La2": "4 Sc (1 at 3.38, 2 at 3.46 and 1 at 3.83 Å), 6 La at 3.41 to 3.91 Å and 3 In (2 at 3.45 and 1 at 3.50 Å)", "Sc": "4 In (2 at 3.05, 1 at 3.49 and 1 at 3.54 Å) and 7 La at 3.38 to 3.83 Å", "In": "4 Sc (2 at 3.05, 1 at 3.49 and 1 at 3.54 Å, the nearest two 119° apart) and 7 La at 3.45 to 3.60 Å"}, "lowest_mixture_of_other_formulas": [{"formula": "La3In", "space_group": "P6_3/mmc", "share_of_atoms": 0.667, "formation_energy_eV_per_atom": -0.392, "structure_is_by_analogy": true}, {"formula": "Sc3In", "space_group": "P6_3/mmc", "share_of_atoms": 0.333, "formation_energy_eV_per_atom": -0.382, "structure_is_from": "the Materials Project"}], "energy_above_that_mixture_meV_per_atom": 82}, "notes_on_the_results": {"notes": ["DFT reaches this structure both by itself and after a learned potential has taken the relaxation's first steps. No distortion of lower symmetry was looked for, except any that an order of spins or orbitals brings, so the crystal may be unstable against one.", "The La₃In in the mixture lies 6 meV per atom below a measured form, which is in space group Pm-3m (COD 1538828).", "DFT often gives a metal weak moments that the real one lacks, so this one's may not be real."]}, "run_times": {"relaxation_and_ground_state": ["The learned potential PET-MAD, first guess at the structure, which DFT may not use (8 atoms): 21 s on 4 vCPUs (AMD EPYC).", "r²SCAN single point, 3 runs (8 atoms): from 22 s (200 k-points, light settings) to 48 s (48 k-points, spin-polarised) on 4 vCPUs (Intel Xeon), summing to 1.9 min.", "r²SCAN single point, 21 runs (spin-polarised): from 23 s (8 atoms, 192 k-points, light settings) to 2.0 min (8 atoms, 360 k-points) on 16 vCPUs, summing to 19 min.", "r²SCAN relaxation, 3 runs (spin-polarised): from 45 s (8 atoms, 60 k-points, 6 steps) to 2.6 min (8 atoms, 150 k-points, 9 steps) on 16 vCPUs (Intel Xeon), summing to 5.2 min.", "r²SCAN single point with band energies (16 atoms, 180 k-points, bands at 153 k-points, spin-polarised): 2.0 min on 16 vCPUs (Intel Xeon).", "Together these used 7.1 vCPU-hours."]}}